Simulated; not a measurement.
{"formula": "LaNiZnN", "space_group": "P4/nmm", "property": "electric field gradients and quadrupole couplings", "method": {"name": "r²SCAN", "program": "our DFT code", "known_error": "In our tests on 74 crystals, 83 quadrupole couplings of various elements lay typically 10% from the measured ones, and within 25% four times in five, though small ones can be far off."}, "notes": ["The gradients are for atoms at rest. Vzz is the tensor's principal value of largest size. A coupling is the size of eQVzz/h, for the isotope's tabulated quadrupole moment Q (Stone, IAEA, INDC(NDS)-0833, 2021).", "The gradient at Ni is less sure than the known error says. In our repeats of gradients over 0.3 × 10²¹ V/m² that passed our other checks, our DFT code's and VASP's sizes differed by over a quarter at 17 of 48 sites of Ni and 12 of 44 of Ir, against 4% of all others."], "caution": "Some of these results are doubtful; see the notes after them.", "structure": {"origin_choice": 2, "cell": {"a": 3.851, "c": 8.695}, "sites": [["La", "2c", 0.25, 0.25, 0.3504], ["Ni", "2c", 0.25, 0.25, 0.8329], ["Zn", "2a", 0.75, 0.25, 0], ["N", "2c", 0.25, 0.25, 0.6257]], "relaxed_in": "r²SCAN", "starting_structure": "a calculated one from the Alexandria database"}, "values": {"sites": {"La": {"Vzz_1e21_V_per_m2": 3.93, "asymmetry": 0.0, "isotope": "139La", "quadrupole_coupling_size_MHz": 19.6, "highest_NQR_line_MHz": 4.19}, "Ni": {"Vzz_1e21_V_per_m2": -1.27, "asymmetry": 0.0, "isotope": "61Ni", "quadrupole_coupling_size_MHz": 4.96, "highest_NQR_line_MHz": 2.48}, "Zn": {"Vzz_1e21_V_per_m2": 2.5, "asymmetry": 0.0, "isotope": "67Zn", "quadrupole_coupling_size_MHz": 7.37, "highest_NQR_line_MHz": 2.21}, "N": {"Vzz_1e21_V_per_m2": 0.14, "asymmetry": 0.0, "Vzz_axis": "along c (towards a neighbouring Ni)", "isotope": "14N", "quadrupole_coupling_size_MHz": 0.069, "highest_NQR_line_MHz": 0.052}}}, "ground_state": {"method": "r²SCAN", "program": "our DFT code", "energy_above_hull_meV_per_atom": 62, "magnetic_order": "none"}, "notes_on_the_results": {"notes": ["At N, a coarser mesh of k-points changes the gradient by 6%.", "By Löwdin's projections, N's p orbital along the axis of Vzz holds 1.36 electrons, and the two across it 1.41 each on average. These counts move charge from anions to cations, so they compare only between sites with like neighbours, and to about 0.03 electron. In our tests an imbalance of under 0.2 electron followed the gradient poorly.", "At La, Ni and Zn, a coarser mesh of k-points may change the gradient by up to a quarter, or by 0.04 × 10²¹ V/m² where it is small."]}, "run_times": {"this_property": ["Our DFT code, r²SCAN single point with electric field gradients (8 atoms, 3,072 k-points): 10 s on 16 vCPUs (AMD EPYC).", "Our DFT code, r²SCAN single point with electric field gradients (8 atoms, 1,440 k-points): 27 s on 4 vCPUs (AMD EPYC).", "Our DFT code, r²SCAN single point (8 atoms, 648 k-points): 21 s on 4 vCPUs (AMD EPYC).", "Together these used 5.9 vCPU-minutes."]}}